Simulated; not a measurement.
{"formula": "Sr2ZnTe2F2", "space_group": "P-4m2", "property": "electric field gradients and quadrupole couplings", "method": {"name": "r²SCAN", "program": "dft", "known_error": "In our tests on 74 crystals, 83 quadrupole couplings of various elements lay typically 10% from the measured ones, and within 25% four times in five, though small ones can be far off."}, "notes": ["The gradients are for atoms at rest. Vzz is the tensor's principal value of largest size. A coupling is the size of eQVzz/h, for the isotope's tabulated quadrupole moment Q (Stone, IAEA, INDC(NDS)-0833, 2021). A site's number counts its element's sites in the structure's order.", "Spin–orbit coupling is left out, which can move the gradients at and beside Te. In our tests it moved some heavy elements' by next to nothing, and Bi's in Bi₂Se₃ by over half.", "The remaining notes are on the crystal's structure and ground state.", "The gap in r²SCAN is typically 20 to 30% too narrow, by our tests.", "With spin–orbit coupling a gap in r²SCAN is usually too narrow, so it needn't be nearer the real one than the gap without."], "values": {"sites": {"Sr": {"Vzz_1e21_V_per_m2": 3.05, "asymmetry": 0.64, "isotope": "87Sr", "quadrupole_coupling_size_MHz": 22.5, "highest_NQR_line_MHz": 3.62}, "Zn": {"Vzz_1e21_V_per_m2": -0.172, "asymmetry": 0.0, "Vzz_axis": "along c", "isotope": "67Zn", "quadrupole_coupling_size_MHz": 0.507, "highest_NQR_line_MHz": 0.152}, "Te": {"Vzz_1e21_V_per_m2": -26.2, "asymmetry": 0.66}, "F1": {"Vzz_1e21_V_per_m2": -0.45, "asymmetry": 0.0}, "F2": {"Vzz_1e21_V_per_m2": 0.091, "asymmetry": 0.0}}}, "structure": {"cell": {"a": 4.24, "c": 9.348}, "sites": [["Sr", "2g", 0, 0.5, 0.3569], ["Zn", "1a", 0, 0, 0], ["Te", "2g", 0, 0.5, 0.8273], ["F", "1c", 0.5, 0.5, 0.5], ["F", "1d", 0, 0, 0.5]], "relaxed_in": "r²SCAN", "starting_structure": "a calculated one from the Open Quantum Materials Database"}, "ground_state": {"method": "r²SCAN", "program": "dft", "energy_above_hull_meV_per_atom": 26, "magnetic_order": "none"}, "run_times": {"this_property": ["r²SCAN single point with electric field gradients (7 atoms, 256 k-points): 10 s on 4 vCPUs (AMD EPYC)."]}}